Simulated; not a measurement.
{"formula": "MgRhIn", "space_group": "P4_2/mmc", "property": "plasma frequency and Fermi velocity", "method": {"name": "r²SCAN", "program": "The DFT code and BoltzTraP2 26.3.1", "known_error": "In our tests on 28 metals, its plasma frequencies missed the measured ones by 13% in the median and were mostly too high, most of all in the magnets Fe and FeSn, at 1.7 and 2.6 times the measured."}, "notes": ["BoltzTraP2 interpolated the bands from 396 irreducible k-points. The sums over the Fermi surface are at 300 K, without spin–orbit coupling. The plasma frequency is Drude's, unscreened. All electrons are taken to have one mean free path λ, which isn't calculated. Correlations that make electrons heavier are left out."], "structure": {"cell": {"a": 4.515, "c": 5.952}, "sites": [["Mg", "2c", 0, 0.5, 0], ["Rh", "2e", 0, 0, 0.25], ["In", "2d", 0, 0.5, 0.5]], "relaxed_in": "r²SCAN", "starting_structure": "a calculated one from the Alexandria database"}, "values": {"plasma_frequency_eV": 5.95, "rms_fermi_velocity_1e5_m_per_s": 9.45, "resistivity_times_mean_free_path_1e-16_ohm_m2": 13.4, "lowest_plasma_frequency_eV": 4.35, "highest_plasma_frequency_eV": 6.61, "resistivity_times_mean_free_path_along_best_axis_1e-16_ohm_m2": 10.9, "resistivity_times_mean_free_path_along_worst_axis_1e-16_ohm_m2": 24.4}, "ground_state": {"method": "r²SCAN", "program": "dft", "energy_above_hull_meV_per_atom": 0, "magnetic_order": "none"}, "notes_on_the_results": {"notes": ["The plasma frequency is 6.61 eV in the ab plane and 4.35 along c, with a root mean square of 5.95. On their own k-mesh, these sums have 0.31 states per eV and atom at the Fermi level.", "The resistivity times λ is 10.9 × 10⁻¹⁶ Ω m² in the ab plane and 24.4 along c, with a harmonic mean of 13.4."]}, "run_times": {"this_property": ["r²SCAN single point with band energies, 2 runs (6 atoms, 360 k-points): 12 s (bands at 72 k-points) and 13 s (bands at 168 k-points) on 4 vCPUs (AMD EPYC).", "r²SCAN single point with band energies, 3 runs (6 atoms, 360 k-points): from 6 s to 7 s (both of those: bands at 320 k-points) on 16 vCPUs (AMD EPYC), summing to 19 s.", "BoltzTraP2, band interpolation and Boltzmann transport, 3 runs (6 atoms, 5 bands): from 12 s (72 irreducible k-points) to 12 s (396 irreducible k-points) on 4 vCPUs (Intel Xeon), summing to 36 s.", "Together these used 9.1 vCPU-minutes."]}}